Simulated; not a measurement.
{"formula": "C8HF7N2", "space_group": "P3_2", "property": "spin–orbit splittings at the band edges", "method": {"name": "r²SCAN with spin–orbit coupling", "program": "dft", "known_error": "In our tests on 11 semiconductors with no atom heavier than tellurium, r²SCAN's split-off energies were typically 5% under the measured ones (in Carrier and Wei, arXiv:cond-mat/0403409), while its gaps are usually too narrow, and its spin splittings have had only one test against measurement (Sakano et al., arXiv:1205.3005)."}, "notes": ["The bands, and so the gap, were made self-consistent with spin–orbit coupling, with no atom moved.", "The remaining notes are on the crystal's structure and ground state.", "In a crystal of molecules, the gap in r²SCAN+rVV10 was typically 35 to 45% narrower than by G₀W₀ in our tests."], "structure": {"cell": {"a": 12.856, "c": 4.321}, "sites": [["C", "3a", 0.0111, 0.3196, 0], ["C", "3a", 0.0898, 0.2952, 0.1743], ["C", "3a", 0.2064, 0.3827, 0.3219], ["C", "3a", 0.2826, 0.0775, 0.2271], ["C", "3a", 0.3596, 0.1693, 0.0287], ["C", "3a", 0.4165, -0.0046, 0.2467], ["C", "3a", 0.4647, 0.1732, 0.9452], ["C", "3a", 0.4934, 0.0874, 0.0555], ["H", "3a", 0.1275, 0.0951, 0.3091], ["N", "3a", 0.052, 0.1785, 0.178], ["N", "3a", 0.1735, 0.0492, 0.343], ["F", "3a", 0.0867, 0.5302, 0.005], ["F", "3a", 0.0791, 0.7539, 0.8362], ["F", "3a", 0.1538, 0.7087, 0.4435], ["F", "3a", 0.1958, 0.4634, 0.4964], ["F", "3a", 0.331, 0.2482, 0.9175], ["F", "3a", 0.4999, 0.4042, 0.295], ["F", "3a", 0.5406, 0.2571, 0.7511]], "relaxed_in": "r²SCAN+rVV10", "starting_structure": "a measured one from the Crystallography Open Database"}, "values": {"r²SCAN_gap_without_the_coupling_eV": 3.41, "r²SCAN_gap_with_the_coupling_eV": 3.41, "valence_top_at": "K", "conduction_bottom_at": "K", "valence_spin_splitting_meV": 0, "conduction_spin_splitting_meV": 0}, "ground_state": {"method": "r²SCAN+rVV10", "program": "dft", "energy_above_hull_meV_per_atom": 268, "magnetic_order": "none"}, "notes_on_the_results": {"notes": ["Without the coupling, the conduction edge at M has three levels within 98 meV. With it, the second pair of levels there lies 17 meV higher than the first, and the third 98 meV higher. The closest fit to one threefold level has a split-off energy of under 1 meV. That doesn't count as a value, since unrelated levels can fit so small an energy by chance.", "Without the coupling, the valence edge isn't a threefold level that lies clear of the other bands, so it gets no split-off energy.", "Spins at the valence edge: the band's two branches lie within 1 meV of each other. The edge lies 0.163 Å⁻¹ from M, where time reversal makes them meet, and 2.1 meV higher than the band there. That is more than the splitting, so the edge has been moved by something else, and no linear coefficient describes it.", "Spins at the conduction edge: the band's two branches lie within 1 meV of each other. The edge lies 0.163 Å⁻¹ from M, where time reversal makes them meet, and 1.7 meV lower than the band there. That is more than the splitting, so the edge has been moved by something else, and no linear coefficient describes it.", "The remaining notes are on the crystal's structure and ground state.", "Its volume ends 8% smaller and its cell's c ends 13% shorter than in the measured structure from which it began. The calculation leaves out thermal and zero-point expansion."]}, "run_times": {"this_property": ["r²SCAN single point (54 atoms, 18 k-points): 38 s on 4 vCPUs (Intel Xeon).", "r²SCAN single point (54 atoms, 81 k-points): 26 s on 16 vCPUs (Intel Xeon).", "r²SCAN single point with band energies, 2 runs (54 atoms, 18 k-points): 27 s (bands at 10 k-points) and 31 s (bands at 27 k-points) on 16 vCPUs (Intel Xeon).", "r²SCAN+SOC single point with band energies (54 atoms, 18 k-points, with a search for the band edges over many further k-points): 3.7 min on 16 vCPUs (Intel Xeon).", "Together these used 84 vCPU-minutes."]}}